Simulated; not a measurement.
{"formula": "SrCa3U2N6", "space_group": "C2/m", "property": "relaxed structure and formation energy", "method": {"name": "r²SCAN", "program": "dft", "known_error": "On compounds of Pa to Cm in our tests, with or without rVV10, it missed over 50 measured formation enthalpies by 0.07 to 0.08 eV per atom and 147 volumes by 2.2% on average. Its competing phases and elements may have used any of our builds. Put on one zero, their energies agreed within 0.13 meV per atom in nine of ten, but about one magnetic run in fifty ended in another state."}, "notes": ["A learned potential took the relaxation's first steps, and DFT finished it. No distortion of lower symmetry was looked for, except any that an order of spins or orbitals brings, so the crystal may be unstable against one.", "The values with spin–orbit coupling rest on a further run, with no atom moved and the spins started along c. All the others leave it out. With Pa to Cm we haven't tested the coupling's effect on the formation energy against measurement, and it can differ much between functionals and between programs.", "The hull is built from a list of measured and predicted phases of these elements, in the same method. Most of those were relaxed by a learned potential and then loosely by DFT, which in a few left the potential's cell as it was.", "In our tests the cohesive energies of Th to Cm missed by up to 1 eV per atom.", "A label such as Ca1 counts that element's sites, in the structure's order.", "The formation energy is relative to fcc Sr (ferromagnetic in r²SCAN, unlike the real metal; the moments lower that metal by about 8 meV per Sr atom), fcc Ca, α-U and N₂ molecules.", "Our list of phases has no other structure of this formula, so none was compared.", "A partly filled 5f shell has several states in r²SCAN, and a calculation can end in one that is up to 0.1 eV per atom above the lowest, with another gap and another ranking of the magnetic orders. In our tests against measurement, r²SCAN bound U₂N₃ too strongly, by 0.12 to 0.15 eV per atom, though it had UN's formation energy right.", "The moments on uranium are the spins alone, without the orbital moment, which opposes the spin and is usually as large or larger. The real moments on uranium, and their order, may be quite different, or they may vanish.", "Uranium has no stable isotope, so this crystal is radioactive.", "Its gap is called direct or indirect in the zone of the magnetic cell, which is twice as large as the crystal's primitive cell and folds its bands. r²SCAN puts the filled 5f levels of uranium too high and the empty ones too low, so the real gap may be much wider than r²SCAN's.", "With spin–orbit coupling a gap in r²SCAN is usually too narrow, so it needn't be nearer the real one than the gap without.", "r²SCAN can choose the wrong magnetic order, or give one to a crystal that really has none."], "values": {"formation_energy_eV_per_atom": -1.471, "energy_above_hull_meV_per_atom": 64, "cohesive_energy_eV_per_atom": 5.45, "band_gap_eV": 0.74, "gap_is_direct": false, "least_direct_gap_eV": 0.76, "density_g_per_cm3": 6.8, "volume_Å3_per_atom": 15.62, "magnetic_order": "antiferromagnetic", "kind_of_order_is_decided_in_this_method": true, "net_moment_μB_per_formula_unit": 0.0, "formation_energy_with_spin_orbit_eV_per_atom": -1.494, "band_gap_with_spin_orbit_eV": 0.62, "dimensions_of_bonding": 3, "is_polar": false, "nearest_neighbours_Å": {"U–N": 2.1, "Ca–N": 2.38, "Sr–N": 2.58}, "neighbours": {"Sr": "6 N (2 at 2.58 and 4 at 2.61 Å) [SrN₆ octahedron, angles 77 to 103°]", "Ca1": "6 N (4 at 2.47 and 2 at 2.69 Å) [CaN₆ octahedron, angles 80 to 100°]", "Ca2": "6 N at 2.38 to 2.86 Å [CaN₆ octahedron, uneven bonds, angles 82 to 95°]", "U": "6 N at 2.10 to 2.44 Å, 6 Ca (2 at 3.50, 3 at 3.51 and 1 at 3.57 Å), 2 Sr at 3.53 Å and 4 U (2 at 3.57 and 2 at 3.58 Å) [UN₆ octahedron, uneven bonds, angles 82 to 99°]", "N1": "2 U at 2.34 Å, 3 Ca (1 at 2.38 and 2 at 2.68 Å) and 1 Sr at 2.58 Å", "N2": "3 U (1 at 2.28 and 2 at 2.44 Å) and 3 Ca (2 at 2.63 and 1 at 2.69 Å)", "N3": "1 U at 2.10 Å, 3 Ca (2 at 2.47 and 1 at 2.86 Å) and 2 Sr at 2.61 Å"}, "shortest_distances_of_other_pairs_Å": {"Sr–Ca": 3.51, "Ca–Ca": 3.51, "Sr–Sr": 3.57}, "lowest_mixture_of_other_formulas": [{"formula": "Ca2UN3", "space_group": "Fddd", "share_of_atoms": 0.75, "formation_energy_eV_per_atom": -1.584, "structure_is_by_analogy": true}, {"formula": "Sr2UN3", "space_group": "Fddd", "share_of_atoms": 0.25, "formation_energy_eV_per_atom": -1.387, "structure_is_by_analogy": true}], "energy_above_that_mixture_meV_per_atom": 64}, "structure": {"cell": {"a": 15.213, "b": 3.569, "c": 7.072, "beta": 102.5}, "sites": [["Sr", "2a", 0, 0, 0], ["Ca", "2c", 0, 0, 0.5], ["Ca", "4i", 0.3324, 0, 0.1643], ["U", "4i", 0.334, 0, 0.6693], ["N", "4i", 0.1728, 0, 0.1201], ["N", "4i", 0.1808, 0, 0.5703], ["N", "4i", 0.4751, 0, 0.7238]], "relaxed_in": "r²SCAN", "before_relaxation": {"source": "a calculated one from the Alexandria database", "space_group": "C2/m", "cell": {"a": 15.324, "b": 3.568, "c": 7.089, "beta": 102.5}, "sites": [["Sr", "2a", 0, 0, 0], ["Ca", "2c", 0, 0, 0.5], ["Ca", "4i", 0.331, 0, 0.1643], ["U", "4i", 0.3332, 0, 0.6681], ["N", "4i", 0.1724, 0, 0.1216], ["N", "4i", 0.182, 0, 0.5704], ["N", "4i", 0.4732, 0, 0.7223]]}}, "notes_on_the_results": {"notes": ["Through its 6 N, Sr shares edges with 2 Sr, 6 Ca and 4 U, and corners with 6 Ca. Through its 6 N, Ca1 shares edges with 2 Sr, 6 Ca and 4 U, and corners with 4 Sr and 2 U. Through its 6 N, Ca2 shares edges with 2 Sr, 6 Ca and 4 U, and corners with 1 Sr and 5 U. Through its 6 N, U shares edges with 2 Sr, 6 Ca and 4 U, and corners with 6 Ca."]}, "run_times": {"relaxation_and_ground_state": ["The learned potential PET-OMat, first guess at the structure, which DFT may not use (12 atoms): 7 s on 4 vCPUs (Intel Xeon).", "r²SCAN single point, 7 runs (12 atoms): from 10 s (96 k-points, light settings) to 31 s (96 k-points, spin-polarised, light settings) on 4 vCPUs (Intel Xeon), summing to 2.5 min.", "r²SCAN single point, 13 runs (spin-polarised): from 14 s (24 atoms, 48 k-points, light settings) to 58 s (24 atoms, 120 k-points) on 16 vCPUs (Intel Xeon), summing to 4.8 min.", "r²SCAN relaxation (12 atoms, 108 k-points, spin-polarised, 8 steps): 1.9 min on 16 vCPUs (Intel Xeon).", "r²SCAN single point with band energies, 4 runs (24 atoms, spin-polarised): from 17 s (36 k-points, bands at 14 k-points) to 86 s (120 k-points, bands at 195 k-points) on 16 vCPUs (Intel Xeon), summing to 3.5 min.", "r²SCAN+SOC single point with band energies, 2 runs (24 atoms, 36 k-points): 82 s (bands at 14 k-points) and 97 s (with a search for the band edges over many further k-points) on 16 vCPUs (Intel Xeon).", "Together these used 3.7 vCPU-hours."]}}